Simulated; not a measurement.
{"formula": "La6Co2Ge", "space_group": "Immm", "property": "electric field gradients and quadrupole couplings", "method": {"name": "r²SCAN", "program": "dft", "known_error": "In our tests on 74 crystals, 83 quadrupole couplings of various elements lay typically 10% from the measured ones, and within 25% four times in five, though small ones can be far off."}, "notes": ["The gradients are for atoms at rest. Vzz is the tensor's principal value of largest size. A coupling is the size of eQVzz/h, for the isotope's tabulated quadrupole moment Q (Stone, IAEA, INDC(NDS)-0833, 2021). A site's number counts its element's sites in the structure's order.", "The remaining notes are on the crystal's structure and ground state.", "r²SCAN puts the magnetic metals Cr, Fe and Co too low in energy beside many of their compounds, so one that has been made can seem unstable, most of all where that element is among its competing phases."], "caution": "Some of these results are doubtful; see the notes after them.", "structure": {"cell": {"a": 9.193, "b": 10.341, "c": 10.563}, "sites": [["La", "8l", 0, 0.3022, 0.2211], ["La", "8m", 0.1873, 0, 0.1619], ["La", "8n", 0.3006, 0.3333, 0], ["Co", "4g", 0, 0.2311, 0], ["Co", "4i", 0, 0, 0.344], ["Ge", "2b", 0, 0.5, 0.5], ["Ge", "2d", 0.5, 0, 0.5]], "relaxed_in": "r²SCAN", "starting_structure": "a calculated one from the Alexandria database"}, "values": {"sites": {"La1": {"Vzz_1e21_V_per_m2": -15.7, "asymmetry": 0.12, "isotope": "139La", "quadrupole_coupling_size_MHz": 78.2, "highest_NQR_line_MHz": 16.7}, "La2": {"Vzz_1e21_V_per_m2": 4.57, "asymmetry": 0.96, "isotope": "139La", "quadrupole_coupling_size_MHz": 22.8, "highest_NQR_line_MHz": 4.4}, "La3": {"Vzz_1e21_V_per_m2": -5.92, "asymmetry": 0.62, "isotope": "139La", "quadrupole_coupling_size_MHz": 29.5, "highest_NQR_line_MHz": 6.07}, "Co1": {"Vzz_1e21_V_per_m2": 13.6, "asymmetry": 0.19, "Vzz_axis": "along c", "isotope": "59Co", "quadrupole_coupling_size_MHz": 138, "highest_NQR_line_MHz": 29.5}, "Co2": {"Vzz_1e21_V_per_m2": -8.52, "asymmetry": 0.05, "Vzz_axis": "along b", "isotope": "59Co", "quadrupole_coupling_size_MHz": 86.5, "highest_NQR_line_MHz": 18.5}, "Ge1": {"Vzz_1e21_V_per_m2": 5.84, "asymmetry": 0.33, "isotope": "73Ge", "quadrupole_coupling_size_MHz": 27.7, "highest_NQR_line_MHz": 4.57}, "Ge2": {"Vzz_1e21_V_per_m2": 1.63, "asymmetry": 0.56, "isotope": "73Ge", "quadrupole_coupling_size_MHz": 7.74, "highest_NQR_line_MHz": 1.26}}}, "ground_state": {"method": "r²SCAN", "program": "dft", "energy_above_hull_meV_per_atom": 76, "magnetic_order": "none"}, "notes_on_the_results": {"notes": ["By Löwdin's projections, Co1's d orbitals hold 7.95 electrons, and dxy + dx²−y² − (dxz + dyz)/2 − dz² is +0.05, with z along the axis of Vzz; Co2's d orbitals hold 7.97 electrons, and dxy + dx²−y² − (dxz + dyz)/2 − dz² is 0.00, with z along the axis of Vzz. These counts move charge from anions to cations, so they compare only between sites with like neighbours, and to about 0.03 electron. A positive imbalance makes Vzz more positive, but uneven p orbitals, which aren't counted, often outweigh it.", "At La1, La2, La3, Ge1 and Ge2, a coarser mesh of k-points may change the gradient by up to a quarter, or by 0.04 × 10²¹ V/m² where it is small.", "Where the asymmetry is near 1, Vzz's sign and axis say little."]}, "run_times": {"this_property": ["r²SCAN single point with electric field gradients, 2 runs (18 atoms): 31 s (192 k-points) and 39 s (360 k-points) on 16 vCPUs.", "r²SCAN single point (18 atoms, 192 k-points): 37 s on 16 vCPUs (AMD EPYC).", "Together these used 29 vCPU-minutes."]}}